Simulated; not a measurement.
{"title": "H₂O breaking the Si–O back bond of (*O)₃Si(NH₂), on α-cristobalite SiO₂(101) with 4.9 single silanols per nm²", "sort": "cleavage of a back bond", "process": "chemical etching, by neutral molecules or atoms in a vacuum, with no ions, light or solvent", "equation": "(*O)₃Si(NH₂) + H₂O(g) → (*O)₂Si(NH₂)(OH) + *OH", "notation": "A star marks an atom that is bound to the rest of the solid, a dot a dangling bond, and (g) one molecule or atom in the gas.", "surface": "α-cristobalite SiO₂(101) with 4.9 single silanols per nm². On the reacting Si atom, NH₂ took the place of OH.", "molecules": ["H₂O, water"], "series": [{"series": "A molecule breaks one of a surface atom's bonds (the proton's relay: none; the surface: α-cristobalite SiO₂(101) with 4.9 single silanols per nm²; the site: 1; the bond: to *O (a back bond); the atom's end groups: (NH₂); the atom's bonds to the solid: 3)", "what_changes": "the etchant", "here": "H₂O"}, {"series": "A molecule breaks one of a surface atom's bonds (the etchant: H₂O; the proton's relay: none; the surface: α-cristobalite SiO₂(101) with 4.9 single silanols per nm²; the site: 1; the bond: to *O (a back bond); the atom's bonds to the solid: 3)", "what_changes": "the atom's end groups", "here": "(NH₂)"}, {"series": "A molecule breaks one of a surface atom's bonds (the etchant: H₂O; the proton's relay: none; the atom's end groups: (NH₂); the atom's bonds to the solid: 3; the kind of bond: one to the solid)", "what_changes": "the surface and its site, and where an atom has unlike bonds the one that breaks", "here": "α-cristobalite SiO₂(101) with 4.9 single silanols per nm²; site 1; (*O)₃Si(NH₂); bond to *O (a back bond)"}], "method": {"slab": "The slab was cut from the bulk crystal, with two sheets of tetrahedra. Its lowest layers are held at the bulk's places, and their cut bonds are capped with H. Its top was annealed with the learned potential PET-MAD-S 1.6, and r²SCAN+rVV10 then chose among several forms. For this record DFT relaxed all but the 40 held atoms of the slab's 113 (Si₃₂NH₁₇O₆₃), in a periodic cell of 12.86 by 12.86 Å at 99° (1.63 nm²) that is 22.5 Å high. The cell's sides and the held atoms' places were set beforehand, with our DFT code, another plane-wave PAW code.", "dft": "Plane-wave PAW DFT in VASP 6.6.1, with a cutoff of 500 eV, the Γ point alone, Gaussian smearing of 0.01 eV and a dipole correction. Each gas is one molecule in a box, at the same cutoff. The PAW datasets are VASP's H_GW, N_GW_new, O_GW_new and Si, whose projectors are applied in real space on slabs. Structures were converged on r²SCAN+rVV10's own forces, to 0.03 eV/Å unless a doubt says otherwise, by our optimiser, in which a learned potential only chooses the next point. Each energy is then a single point from a fresh start, with its total moment held at a whole number. Where a closed shell on a slab had orbitals that polarise easily, or a narrow gap, a start with opposed moments was tried too, and a triplet if that won, if the gap was narrow or, in r²SCAN+rVV10, if one atom had filled and empty levels close together. A molecule with a small gap was tried at other total moments. Other methods began from r²SCAN+rVV10's moments, and on a slab kept an open shell's total. The lowest state is given, and that search can miss a lower one. The values in HSE06-D3(BJ), rev-vdW-DF2 and RPBE are such single points on r²SCAN+rVV10's structures, and not those methods' own minima or saddles. RPBE has no dispersion term, so can put a state that dispersion binds, as it does a large adsorbed molecule, far too high. Short launches in RPBE start each run, seed its spins, and print the charges of r²SCAN+rVV10's orbitals, which they then hold still. Their energies and forces, of which VASP can warn, aren't used. HSE06's exact exchange is on VASP's coarser grid (PRECFOCK = Fast), which by an estimate puts about 1% of such cases off by 0.02 to 0.05 eV, or over 10% of a small value.", "search": "Paths were searched with the potential PET-MAD (PET-MAD-S 1.6, learned from r²SCAN without spin), with D3(BJ) added. From 3 choices of reacting atoms it relaxed 179 poses with the bonds half made, tried to climb from 28 of them to saddles, and drove the bonds from 16 other starts, and found 42 paths, repeats included. 7 of the lowest paths were then tried in DFT. The record gives one that runs downhill from the gas if there is one, and otherwise the lowest, preferring those without side reactions. Each saddle has a negative curvature in DFT, and was followed down on both sides. A lower path, or another reaction altogether, may exist. Any barrier between the gas and the path's start wasn't searched for in DFT. Beside those counts, a second search from 40 new starts, with another learned potential, offered DFT two further paths. The path that is given came from it. The lowest product was also sought by a second search, from new starts. DFT also relaxed an adsorbed form that an earlier search had met on this surface, for this step or another. That gave the adsorbed complex.", "clusters": "A value “on a cluster” is the slab's in HSE06-D3(BJ), plus the named method's less HSE06-D3(BJ)'s on H9NO4Si2, which is cut from each structure around the reacting atoms, with H on its 5 cut bonds. A gas is its own cluster. Those runs are PySCF's, all-electron and scalar-relativistic (X2C), with density fitting and no counterpoise correction. The functionals are in x2c-TZVPPall with added diffuse functions, and the VV10 and rVV10 terms are evaluated on densities that were converged without them. CCSD(T) is on restricted Hartree–Fock orbitals in x2c-TZVPPall, with a frozen core, and without the empty natural orbitals that MP2 and HSE06 hardly fill. MP2 adds those orbitals and the step to x2c-QZVPPall with diffuse functions, without extrapolating. Whatever the cluster leaves out, such as most of a molecule's binding by dispersion, stays the hybrid's. As a test of the cut, the change from r²SCAN+rVV10 to HSE06-D3(BJ) in the barrier differs by 0.01 eV between cluster and slab, or 0% of that value. In six steps of deposition, ωB97M-V's values on a cluster lay a mean 0.07 eV (6%) from its values on the whole slab in our DFT code, mostly binding more, and 0.19 eV (25%) for one adsorption.", "zero_point_terms": "They are harmonic, from the vibrations of 11 atoms at and around the reacting bonds, with all the others held. DFT's are from central differences of 0.03 Å, which soften the turning of an X–H, so that a free H₂'s or HF's reads up to about 200i cm⁻¹. "}, "known_errors": ["Where 17 saddles from the same search were set against experiments, mostly for small molecules on silicon and metals, r²SCAN+rVV10's energy from the gas was off by 0.38 eV on average (70% of their mean size), and too low in 16. Against seven measured activation energies of eliminations from silanes, halodisilanes and germanes in the gas, r²SCAN+rVV10 with zero-point terms was off by 0.18 eV on average (8%), and missed our mark on the changes between like reactions (0.28 eV off, or about 100% of their mean size). On those molecules ωB97M-V (7%) and CCSD(T) (5%) met our marks. The highest step of one atom's removal didn't predict the measured activation energies of eight whole etches of Si and SiO₂, and missed our mark. Three of those, all by halogens or their atoms, had a stage for which no path to a stable product was found, and the other five were off by 0.8 eV on average (about 80%). These checks, and any counts of repeated searches, are from calculations in our DFT code, another code. The quickest 26 of 28 steps that were searched afresh in both codes had the same sort of outcome, though in one a search found only a part of the path. Their r²SCAN+rVV10 barriers and other energies differed by a mean 0.018 eV (under 2%), and by at most 0.05 eV but for two reaction energies (0.13 and 0.28 eV), whose searches probably found different products. The other 2 weren't compared.", "In a random 44 steps with a whole barrier, a harder search from another seed moved that by a mean 0.04 eV (3%), and lowered no highest saddle by over 0.05 eV, but in two it found only a barrier 0.3 or 0.5 eV (5 or 48%) higher. Of eight with a partial or stray path, it lowered one by 1.05 eV (75% of those barriers' mean). Of 11 with no barrier, it gave a saddle in one. ", "Energies are electronic ones, extrapolated to no smearing, with no zero-point, thermal or entropy terms and no spin–orbit coupling. They hold for this slab and coverage, and the slab's size wasn't varied for this case."], "reacting_bonds": {"mechanism_searched": "The reacting Si atom gains OH, and the O atom from which it parts gains H.", "site_and_mechanism": "directly", "bonds_to_form": ["Si81–O114", "O85–H115"], "bonds_to_break": ["O114–H115", "Si81–O85"]}, "outcome": "One saddle was found on the path.", "values": [{"quantity": "barrier", "definition": "The energy of the saddle less that of the adsorbed complex. The path itself starts 0.32 eV above the latter, and no barrier between those two was calculated.", "eV": {"r²SCAN+rVV10": 1.77, "CCSD(T) on a cluster": 1.86, "HSE06-D3(BJ)": 1.83, "rev-vdW-DF2": 1.7, "RPBE": 1.93, "ωB97M-V on a cluster": 1.77}, "agreement": "The slab's 3 methods with dispersion span 0.13 eV, or 7% of r²SCAN+rVV10's value.", "zero_point_term_to_add_eV": {"r²SCAN+rVV10": -0.01}}, {"quantity": "saddle's energy from the gas", "definition": "The energy of the saddle less that of the reactants apart. It's negative where the saddle lies below the gas's level.", "eV": {"r²SCAN+rVV10": 1.0, "CCSD(T) on a cluster": 1.18, "HSE06-D3(BJ)": 1.1, "rev-vdW-DF2": 1.0, "RPBE": 1.5, "ωB97M-V on a cluster": 1.08}, "agreement": "The slab's 3 methods with dispersion agree on the sign, and span 0.10 eV, or 10% of r²SCAN+rVV10's value. RPBE, without dispersion, has the same sign as r²SCAN+rVV10.", "zero_point_term_to_add_eV": {"r²SCAN+rVV10": 0.1}}, {"quantity": "reverse barrier", "definition": "The energy of the saddle less that of the path's end.", "eV": {"r²SCAN+rVV10": 0.52, "CCSD(T) on a cluster": 0.58, "HSE06-D3(BJ)": 0.56, "rev-vdW-DF2": 0.39, "RPBE": 0.34, "ωB97M-V on a cluster": 0.53}, "agreement": "The slab's 3 methods with dispersion span 0.17 eV, or 33% of r²SCAN+rVV10's value.", "zero_point_term_to_add_eV": {"r²SCAN+rVV10": -0.02}}, {"quantity": "adsorption energy", "definition": "The energy of the adsorbed complex less that of the reactants apart. It's negative where the gas binds, before it reacts. Only places near the reacting sites were searched.", "eV": {"r²SCAN+rVV10": -0.76, "CCSD(T) on a cluster": -0.68, "HSE06-D3(BJ)": -0.73, "rev-vdW-DF2": -0.7, "RPBE": -0.43, "ωB97M-V on a cluster": -0.69}, "agreement": "The slab's 3 methods with dispersion agree on the sign, and span 0.06 eV, or 8% of r²SCAN+rVV10's value. RPBE, without dispersion, has the same sign as r²SCAN+rVV10.", "zero_point_term_to_add_eV": {"r²SCAN+rVV10": 0.11}}, {"quantity": "reaction energy", "definition": "The energy of the path's end less that of the reactants apart. It's negative where the step releases energy. The product is the minimum in which this path ends, and may not be the lowest.", "eV": {"r²SCAN+rVV10": 0.48, "CCSD(T) on a cluster": 0.6, "HSE06-D3(BJ)": 0.54, "rev-vdW-DF2": 0.61, "RPBE": 1.16, "ωB97M-V on a cluster": 0.55}, "agreement": "The slab's 3 methods with dispersion agree on the sign, and span 0.13 eV, or 27% of r²SCAN+rVV10's value. RPBE, without dispersion, has the same sign as r²SCAN+rVV10.", "zero_point_term_to_add_eV": {"r²SCAN+rVV10": 0.13}}, {"quantity": "reaction energy to the lowest product found"}], "rate_constants": {"about": "log₁₀ of rates in s⁻¹ over one saddle at one site, by harmonic transition-state theory. Each takes its method's energies, and r²SCAN+rVV10's quantum vibrations of the atoms that the zero-point terms cover, with those under 50 cm⁻¹ raised to that. The spread is that of the methods with dispersion. It isn't the whole error, since tunnelling, other paths, anharmonic motion and the other atoms' entropy are left out. None is given where a barrier is too low for the theory, or from a molecule that the method binds by under 3kT. They haven't been checked against measurements, and aren't rates of growth or etching.", "tables": [{"of": "From the gas over the saddle. It's for a free site and an ideal gas at 1 Torr, and holds while adsorbed molecules mostly desorb again. None is given where they would mostly fill the site.", "rates": [{"celsius": 25, "log10_per_second": {"r²SCAN+rVV10": null, "CCSD(T) on a cluster": -19.6, "HSE06-D3(BJ)": null, "rev-vdW-DF2": -16.6, "RPBE": -25.0, "ωB97M-V on a cluster": -18.0}}, {"celsius": 250, "log10_per_second": {"r²SCAN+rVV10": -8.9, "CCSD(T) on a cluster": -10.5, "HSE06-D3(BJ)": -9.8, "rev-vdW-DF2": -8.8, "RPBE": -13.6, "ωB97M-V on a cluster": -9.6}, "spread_in_decades": 1.7}, {"celsius": 600, "log10_per_second": {"r²SCAN+rVV10": -4.6, "CCSD(T) on a cluster": -5.6, "HSE06-D3(BJ)": -5.2, "rev-vdW-DF2": -4.6, "RPBE": -7.5, "ωB97M-V on a cluster": -5.1}, "spread_in_decades": 1.0}]}, {"of": "From the adsorbed complex over the saddle. The molecule can desorb instead, so this doesn't rank gases by how readily they react.", "rates": [{"celsius": 25, "log10_per_second": {"r²SCAN+rVV10": -17.4, "CCSD(T) on a cluster": -19.0, "HSE06-D3(BJ)": -18.4, "rev-vdW-DF2": -16.3, "RPBE": -20.2, "ωB97M-V on a cluster": -17.5}, "spread_in_decades": 2.7}, {"celsius": 250, "log10_per_second": {"r²SCAN+rVV10": -4.7, "CCSD(T) on a cluster": -5.6, "HSE06-D3(BJ)": -5.3, "rev-vdW-DF2": -4.0, "RPBE": -6.2, "ωB97M-V on a cluster": -4.7}, "spread_in_decades": 1.6}, {"celsius": 600, "log10_per_second": {"r²SCAN+rVV10": 2.1, "CCSD(T) on a cluster": 1.6, "HSE06-D3(BJ)": 1.8, "rev-vdW-DF2": 2.5, "RPBE": 1.2, "ωB97M-V on a cluster": 2.1}, "spread_in_decades": 0.9}]}, {"of": "Backwards from the path's end over the saddle.", "rates": [{"celsius": 25, "log10_per_second": {"r²SCAN+rVV10": 4.0, "CCSD(T) on a cluster": 3.1, "HSE06-D3(BJ)": 3.4, "rev-vdW-DF2": 6.3, "RPBE": 7.1, "ωB97M-V on a cluster": 3.9}, "spread_in_decades": 3.2}, {"celsius": 250, "log10_per_second": {"r²SCAN+rVV10": 7.8, "CCSD(T) on a cluster": 7.2, "HSE06-D3(BJ)": 7.4, "rev-vdW-DF2": 9.0, "RPBE": 9.5, "ωB97M-V on a cluster": 7.7}, "spread_in_decades": 1.8}, {"celsius": 600, "log10_per_second": {"r²SCAN+rVV10": 9.7, "CCSD(T) on a cluster": 9.4, "HSE06-D3(BJ)": 9.5, "rev-vdW-DF2": 10.5, "RPBE": 10.8, "ωB97M-V on a cluster": 9.7}, "spread_in_decades": 1.1}]}]}, "states": {"about": "All of these are r²SCAN+rVV10's, unless a key names another method. An atom's number is its place in the cell, and a bonded neighbour is any atom within about 1.3 times the sum of the covalent radii, which at a saddle can be a mere contact. Energies count from the surface before the step, with any arriving gas far away. An imaginary wavenumber is from DFT's curvature along a direction that the optimiser's model gave, so its size is roughly a lower limit. Stiff vibrations are the harmonic ones above 1300 cm⁻¹, of the atoms around the reacting bonds alone. A slab's gap and edges are those of the whole thin slab at its k-points, surface states and underside included, so they aren't the material's own. Where a molecule has no bound empty level, its LUMO is a state of its box. The dipole is the whole cell's, and is positive where its positive end is on top. Bader's charges are from VASP's smooth valence density, in basins that critic2 found, and in tests lay up to 0.23 e from those of our DFT code (about 6% of Si's, and 10% of H's). ", "in_order": [{"state": "the surface before the step", "is": "a minimum", "lengths_Å": {"Si81–O85": 1.62}, "stiff_vibrations_per_cm": [1583, 3483, 3585], "bonded_neighbours_Å": {"Si81": "O85 1.62, O57 1.62, O78 1.63, N111 1.71", "O85": "Si61 1.62, Si81 1.62"}, "bader_charges_e": {"Si81": 3.21, "O85": -1.62}, "gap_eV": {"r²SCAN+rVV10": 6.04, "HSE06-D3(BJ)": 6.97}, "band_edges_from_the_vacuum_eV": {"r²SCAN+rVV10": {"highest_filled": -7.46, "lowest_empty": -1.41}, "HSE06-D3(BJ)": {"highest_filled": -8.25, "lowest_empty": -1.28}}, "dipole_e_Å": 0.07, "angles_deg": {"Si81–O85–Si61": 141}}, {"state": "the arriving gas", "is": "a molecule of H₂O", "lengths_Å": {"O114–H115": 0.96}, "stiff_vibrations_per_cm": [1629, 3778, 3882], "bonded_neighbours_Å": {"O114": "H115 0.96, H116 0.96", "H115": "O114 0.96"}, "bader_charges_e": {"O114": -1.25, "H115": 0.62}, "homo_lumo_gap_eV": {"r²SCAN+rVV10": 7.19, "HSE06-D3(BJ)": 7.95}}, {"state": "the adsorbed complex", "is": "a minimum off the path, the lowest that was found with the gas whole, which may lie at another site", "energy_eV": -0.76, "lengths_Å": {"O114–H115": 1.0, "H115–N111": 1.78, "O114–H102": 1.75}, "stiff_vibrations_per_cm": [1587, 1663, 3044, 3462, 3555, 3823], "bonded_neighbours_Å": {"H102": "O98 0.98", "N111": "H112 1.01, H113 1.02, Si81 1.73", "O114": "H116 0.96, H115 1.00", "H115": "O114 1.00"}, "bader_charges_e": {"H102": 0.7, "N111": -1.68, "O114": -1.32, "H115": 0.67, "sum over the atoms from the gas": -0.01}, "gap_eV": {"r²SCAN+rVV10": 6.37, "HSE06-D3(BJ)": 7.26}, "dipole_e_Å": 0.34}, {"state": "the path's start", "is": "a minimum", "energy_eV": -0.44, "lengths_Å": {"Si81–O114": 3.26, "O85–H115": 2.97, "O114–H115": 0.96, "Si81–O85": 1.63}}, {"state": "the saddle", "is": "a saddle", "energy_eV": 1.0, "lengths_Å": {"Si81–O114": 1.74, "O85–H115": 0.99, "O114–H115": 1.73, "Si81–O85": 2.05}, "angles_deg": {"H115–O114–Si81": 81, "O85–Si81–O114": 75, "O114–H115–O85": 115, "Si81–O85–H115": 89}, "stiff_vibrations_per_cm": [1591, 3357, 3505, 3604, 3791], "bonded_neighbours_Å": {"Si81": "O78 1.64, O57 1.69, O114 1.74, O85 2.05, N111 1.73", "O85": "H115 0.99, Si61 1.65, Si81 2.05", "O114": "H116 0.96, Si81 1.74", "H115": "O85 0.99"}, "bader_charges_e": {"Si81": 3.2, "O85": -1.53, "O114": -1.42, "H115": 0.7, "sum over the atoms from the gas": -0.08}, "gap_eV": {"r²SCAN+rVV10": 5.53, "HSE06-D3(BJ)": 6.41}, "dipole_e_Å": 0.02}, {"state": "the path's end", "is": "a minimum", "energy_eV": 0.48, "lengths_Å": {"Si81–O114": 1.61, "O85–H115": 0.97, "O114–H115": 2.78, "Si81–O85": 3.24}, "stiff_vibrations_per_cm": [1576, 3501, 3553, 3575, 3641], "bonded_neighbours_Å": {"Si81": "O114 1.61, O78 1.63, O57 1.64, N111 1.73", "O85": "H115 0.97, Si61 1.63", "O114": "H116 0.97, Si81 1.61", "H115": "O85 0.97"}, "bader_charges_e": {"Si81": 3.19, "O85": -1.49, "O114": -1.53, "H115": 0.69, "sum over the atoms from the gas": -0.12}, "gap_eV": {"r²SCAN+rVV10": 5.72, "HSE06-D3(BJ)": 6.65}, "dipole_e_Å": 0.04}]}, "structures": {"about": "Positions in Å of the reacting groups and the atoms that hold them, with the vacuum along +z. The minima and saddles are r²SCAN+rVV10's. The slab is periodic in its plane, so two bonded atoms may be printed a cell apart.", "the path's start": "O57 5.22 11.14 11.67; Si61 7.30 14.04 11.88; O78 3.69 13.19 12.33; Si81 4.97 12.29 12.79; O85 6.25 13.30 12.85; N111 4.52 11.54 14.25; O114 4.09 14.37 15.14; H115 4.61 15.01 14.64; H116 3.17 14.62 14.95", "the saddle": "O57 5.31 11.24 11.80; Si61 7.49 14.04 11.79; O78 3.65 13.08 12.42; Si81 4.80 12.14 13.14; O85 6.52 13.21 12.84; N111 4.23 10.84 14.11; O114 4.97 13.13 14.56; H115 6.42 13.58 13.75; H116 4.46 13.94 14.48", "the path's end": "O57 5.32 10.90 11.95; Si61 7.88 14.00 11.60; O78 3.70 12.80 12.46; Si81 4.63 11.70 13.21; O85 7.61 12.89 12.77; N111 3.71 10.66 14.24; O114 5.60 12.41 14.28; H115 7.75 11.95 12.58; H116 6.37 12.86 13.91"}, "run_times": ["relaxations with the learned potential PET-MAD and D3(BJ) (113 atoms): 50 s on 8 vCPUs (Intel Xeon).", "search for the lowest product with the learned potential PET-MAD and D3(BJ) (116 atoms): 782 s on 16 vCPUs (AMD EPYC).", "search for the step's paths with the learned potential PET-MAD and D3(BJ) (116 atoms): 2,048 s on 16 vCPUs (Intel Xeon).", "starts for a second search with the learned potential PET-MAD and D3(BJ) (116 atoms): 318 s on 8 vCPUs (AMD EPYC).", "searches for saddles and their ends with a learned potential, and not DFT (116 atoms): 86 s on one shared H100.", "single points on a second search's paths with the learned potential PET-MAD and D3(BJ) (116 atoms): 130 s on 4 vCPUs (AMD EPYC).", "first guesses at the step's saddles with the learned potential PET-MAD and D3(BJ) (116 atoms): 360 s on 16 vCPUs (AMD EPYC).", "relaxations with a learned potential, and not DFT (116 atoms): 65 s on one shared H100.", "checks of the proposed structures with the learned potential PET-MAD and D3(BJ) (116 atoms): 17 s on 8 vCPUs (AMD EPYC).", "single points of a molecule or a capped cluster in HSE06-D3(BJ), ωB97M-V, r²SCAN+rVV10, in a triple-zeta basis, in PySCF, 5 runs (3 to 16 atoms): 12 to 127 s each on 8 vCPUs (AMD EPYC, Intel Xeon).", "CCSD(T) of a molecule or a capped cluster in a triple-zeta basis, with MP2 in a quadruple-zeta one, in PySCF, 2 runs (3 to 13 atoms): 6 to 136 s each on 8 vCPUs (AMD EPYC).", "CCSD(T) of a molecule or a capped cluster in a triple-zeta basis, with MP2 in a quadruple-zeta one, in PySCF, 3 runs (16 atoms): 210 to 264 s each on 16 vCPUs (AMD EPYC, Intel Xeon)."]}